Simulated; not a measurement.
{"conductor": "NiAl (CsCl type)", "boundary": "Σ3 (111)[1-10] symmetric tilt boundary", "disorientation_deg": 60.0, "guest": "S in place of Ni", "series": ["The resistance that guests add to the Σ3 (111)[1-10] symmetric tilt boundary of NiAl (CsCl type)", "The resistance that S adds to conductors' grain boundaries"], "method": "Landauer transmission at zero bias between two semi-infinite perfect crystals, from plane-wave PAW DFT in our DFT code, in r²SCAN, PBEsol and LAK (the meta-GGA of Lebeda, Aschebrock and Kümmel), all on one structure. The junction's potential comes from a slab of 61 atoms, with about 15 Å or more of each crystal, k-points that span 38 Å or more, a Gaussian smearing of 0.1 eV and no search for lower electronic states. Each crystal's potential comes from a bulk run of its own. The plane waves fade out smoothly around 480 eV in r²SCAN, 360 eV in PBEsol and 570 eV in LAK. The conductance per area, G, is averaged over the electrons' energies at 300 K, with the atoms at rest, and is summed over 1,247 inequivalent k-points in r²SCAN, which the program refined. With G₁ and G₂ the perfect crystals' ballistic conductances, the specific resistance is 1/G − (1/G₁ + 1/G₂)/2, a formula that takes the arriving electrons' directions to be randomised. 1 fΩ m² is 10⁻¹⁵ Ω m². Those sizes and methods are of the cell with 7.04 guests per nm². The clean boundary has the same cutoffs, in its own repeat.", "structure_found_by": "The clean boundary is flat, ordered and at 0 K. 665 trials on interatomic potentials, ranked by the learned potential PET-MAD, proposed its forms, at the crystal's own composition. r²SCAN relaxed the best in a periodic bicrystal, whose boundaries are about 14 Å apart, and this is the lowest that ended soundly, or the simplest that ties with it. It was then set between two perfect crystals at r²SCAN's lattice, which were held at the offset of that bicrystal's grains, and r²SCAN relaxed the 21 Å between them again, in a slab with about 7 Å or more of each. At 1.76 guests per nm², a learned potential proposed the guest's sites, r²SCAN relaxed 2 of them, and the lowest sound one was taken. Each denser cell starts from that site in a smaller repeat, with no new search, so it needn't be the lowest form at its coverage, and whether it would form wasn't calculated. Every cell was relaxed as a bicrystal with guests at one of its two boundaries, whose grains could part and slide, and then between perfect crystals as the clean one was. The guests are an ordered array, and not a random one. The dilute guest had no moment over 0.1 μB, so no cell has spin.", "tests": "On 15 ordered grain boundaries in 11 conductors, 25 Å of each crystal in the slab changed the resistance by at most 0.5%. Relaxing a region about 10 Å thicker around each of those boundaries changed its resistance by at most 2%. As a second code, SIESTA with TBtrans repeated 200 of our smaller ordered boundaries in PBEsol, on the same structures and by the same formula. Of those, 95 had a guest, and 183 were drawn at random. It gave no result on 2 more. Our DFT code's whole resistance differed from SIESTA's by a median 1.3%, and by at most 20%. In seven null tests, in which the guest was the host's own atom in a shaken supercell, the resistance came within 1.5% of the clean boundary's, and our margin for a real change is twice that. Without the refined run, what the guests add in the main method moved by a median 0.2% of the clean boundary's resistance, and by at most 3%, in 51 cells of 19 cases. A null test at copper's coherent twin was then 3.6% off, so without that run the margin is 7% at a boundary that reflects under a tenth.", "lab_check": "We found no usable measurement of what a known amount of an impurity adds to a boundary's resistance. On elemental metals' clean boundaries this method missed its lab check, as in earlier studies, since real polycrystals resisted up to several times as much.", "the_dilute_site": {"about": "In r²SCAN, PBEsol and RPBE, on r²SCAN's structures, scaled to each method's lattice, at a fixed length and at 0 K. A negative energy favours the boundary over the guest's lowest such site in the bulk. In 20 tests, twice the area moved such an energy by about 0.04 eV on average (3 to 6% of the mean size), and by 0.2 eV at most. The lab check above isn't of these energies.", "sort": "in place of Ni", "distance_from_the_boundary's_plane_A": 0.88, "segregation_energy_eV": {"r²SCAN": -1.56, "PBEsol": -1.36, "RPBE": -1.31}}, "by_coverage": [{"guests_per_nm2": 1.76, "guests'_spacing_along_their_rows_and_between_those_A": [8.1, 7.0], "doubts": ["Some of these results are doubtful; see the notes after them."], "results": {"r²SCAN": {"specific_resistance_fOhm_m2": 1.15, "conductance_per_fOhm_m2": 0.482, "perfect_crystal's_ballistic_conductance_per_fOhm_m2": 1.08, "percent_of_channels_reflected": 55.4, "program's_estimate_of_the_k_sum's_error_in_the_conductance_percent": 0.8}, "PBEsol": {"specific_resistance_fOhm_m2": 1.1, "conductance_per_fOhm_m2": 0.4933, "perfect_crystal's_ballistic_conductance_per_fOhm_m2": 1.08, "percent_of_channels_reflected": 54.4, "program's_estimate_of_the_k_sum's_error_in_the_conductance_percent": 0.8}, "LAK": {"specific_resistance_fOhm_m2": 1.19, "conductance_per_fOhm_m2": 0.4715, "perfect_crystal's_ballistic_conductance_per_fOhm_m2": 1.08, "percent_of_channels_reflected": 56.3, "program's_estimate_of_the_k_sum's_error_in_the_conductance_percent": 0.7}}, "clean_boundary's_specific_resistance_fOhm_m2": {"r²SCAN": 0.7, "PBEsol": 0.679, "LAK": 0.718}, "added_resistance_fOhm_m2": {"r²SCAN": 0.449, "PBEsol": 0.424, "LAK": 0.476}, "added_as_percent_of_the_clean": {"r²SCAN": 64, "PBEsol": 62, "LAK": 66}, "agreement": "All 3 methods with a value have it raise the resistance, by 62% to 66%.", "in_r²SCAN": {"guest's_neighbours_within_1.25_times_its_shortest_bonds_A": {"Ni": [2.11, 2.79], "Al": [2.46, 2.46, 2.5, 2.72, 2.82]}, "widening_over_the_clean_boundary_A": 0.1, "grains'_slide_from_the_start_A": 0.02, "largest_change_in_a_distance_under_3.5_A_from_the_start_A": 0.12, "guest's_Bader_charge_e": -1.62}, "notes_on_the_results": {"doubts": ["In r²SCAN and PBEsol and LAK this cell or the clean one lacks the second, refined self-consistent run, so their difference is less sure."]}}, {"guests_per_nm2": 3.52, "guests'_spacing_along_their_rows_and_between_those_A": [4.0, 7.0], "doubts": ["Some of these results are doubtful; see the notes after them."], "results": {"r²SCAN": {"specific_resistance_fOhm_m2": 1.4, "conductance_per_fOhm_m2": 0.4298, "perfect_crystal's_ballistic_conductance_per_fOhm_m2": 1.08, "percent_of_channels_reflected": 60.2, "program's_estimate_of_the_k_sum's_error_in_the_conductance_percent": 0.8}, "PBEsol": {"specific_resistance_fOhm_m2": 1.29, "conductance_per_fOhm_m2": 0.4528, "perfect_crystal's_ballistic_conductance_per_fOhm_m2": 1.08, "percent_of_channels_reflected": 58.2, "program's_estimate_of_the_k_sum's_error_in_the_conductance_percent": 0.8}, "LAK": {"specific_resistance_fOhm_m2": 1.5, "conductance_per_fOhm_m2": 0.4126, "perfect_crystal's_ballistic_conductance_per_fOhm_m2": 1.08, "percent_of_channels_reflected": 61.7, "program's_estimate_of_the_k_sum's_error_in_the_conductance_percent": 0.8}}, "clean_boundary's_specific_resistance_fOhm_m2": {"r²SCAN": 0.7, "PBEsol": 0.679, "LAK": 0.718}, "added_resistance_fOhm_m2": {"r²SCAN": 0.702, "PBEsol": 0.607, "LAK": 0.779}, "added_as_percent_of_the_clean": {"r²SCAN": 100, "PBEsol": 89, "LAK": 108}, "agreement": "All 3 methods with a value have it raise the resistance, by 89% to 108%.", "in_r²SCAN": {"guest's_neighbours_within_1.25_times_its_shortest_bonds_A": {"Ni": [2.19, 2.62], "Al": [2.33, 2.35, 2.49]}, "widening_over_the_clean_boundary_A": 0.31, "grains'_slide_from_the_start_A": 0.37, "largest_change_in_a_distance_under_3.5_A_from_the_start_A": 0.54, "guest's_Bader_charge_e": -1.59}, "notes_on_the_results": {"doubts": ["From its start at the searched site the grains slid by 0.4 Å, and neighbours' distances changed by up to 0.5 Å. So the boundary has changed its form, and the added resistance includes that.", "In r²SCAN and PBEsol and LAK this cell or the clean one lacks the second, refined self-consistent run, so their difference is less sure."]}}, {"guests_per_nm2": 7.04, "guests'_spacing_along_their_rows_and_between_those_A": [4.0, 3.5], "doubts": ["Some of these results are doubtful; see the notes after them."], "results": {"r²SCAN": {"specific_resistance_fOhm_m2": 5.65, "conductance_per_fOhm_m2": 0.1521, "perfect_crystal's_ballistic_conductance_per_fOhm_m2": 1.08, "percent_of_channels_reflected": 85.9, "program's_estimate_of_the_k_sum's_error_in_the_conductance_percent": 0.9}, "PBEsol": {"specific_resistance_fOhm_m2": 4.66, "conductance_per_fOhm_m2": 0.1792, "perfect_crystal's_ballistic_conductance_per_fOhm_m2": 1.08, "percent_of_channels_reflected": 83.4, "program's_estimate_of_the_k_sum's_error_in_the_conductance_percent": 0.9}, "LAK": {"specific_resistance_fOhm_m2": 6.56, "conductance_per_fOhm_m2": 0.1336, "perfect_crystal's_ballistic_conductance_per_fOhm_m2": 1.08, "percent_of_channels_reflected": 87.6, "program's_estimate_of_the_k_sum's_error_in_the_conductance_percent": 0.9}}, "clean_boundary's_specific_resistance_fOhm_m2": {"r²SCAN": 0.7, "PBEsol": 0.679, "LAK": 0.718}, "added_resistance_fOhm_m2": {"r²SCAN": 4.95, "PBEsol": 3.98, "LAK": 5.84}, "added_as_percent_of_the_clean": {"r²SCAN": 707, "PBEsol": 585, "LAK": 814}, "agreement": "All 3 methods with a value have it raise the resistance, by 585% to 814%.", "in_r²SCAN": {"guest's_neighbours_within_1.25_times_its_shortest_bonds_A": {"Ni": [2.31], "Al": [2.36, 2.42, 2.42]}, "widening_over_the_clean_boundary_A": 1.55, "grains'_slide_from_the_start_A": 0.23, "largest_change_in_a_distance_under_3.5_A_from_the_start_A": 1.58, "guest's_Bader_charge_e": -1.51}, "notes_on_the_results": {"doubts": ["From its start at the searched site the grains slid by 0.2 Å, and neighbours' distances changed by up to 1.6 Å. So the boundary has changed its form, and the added resistance includes that.", "The guests push the grains 1.6 Å further apart, so they may have parted them, and no method here has dispersion.", "In r²SCAN and PBEsol and LAK this cell or the clean one lacks the second, refined self-consistent run, so their difference is less sure."]}}], "the_boundary": {"about": "In r²SCAN, for the clean boundary in the periodic bicrystal. A bond joins unlike atoms within 3.1 Å. An atom is disturbed if its neighbours lie, as a root mean square, over a tenth of the shortest bond from their places in either grain.", "lattice_constants_A": [2.864, 2.864, 2.864], "energy_J_m2": 0.834, "excess_volume_A3_per_A2": 0.34, "repeat's_area_A2": 14.2, "the_boundary's_plane_is": "a mirror", "disturbed_atoms_per_nm2": 35.2, "net_bonds_missing_per_nm2": 14.1, "shortest_distances_A": {"bicrystal": {"Al–Al": 2.83, "Al–Ni": 2.34, "Ni–Ni": 2.36}, "bulk": {"Al–Al": 2.86, "Al–Ni": 2.48, "Ni–Ni": 2.86}}}, "structure_at_7.04_guests_per_nm2": {"guest's_place_among_the_atoms_between_counted_from_0": 11, "repeat_in_the_plane_A": [[4.05, 0.0, 0.0], [2.025, 3.5074, 0.0]], "lower_crystal": {"fills_the_heights_below_A": 3.024, "vectors_A": [[-2.025, 3.5074, 0.0], [-4.05, 0.0, 0.0], [-2.025, 1.1691, 1.6534]], "atoms_A": [["Ni", 3.065, 1.773, 4.264], ["Al", 3.065, 1.773, 6.744]]}, "atoms_between_A": [["Al", 5.09, 2.942, 3.428], ["Ni", 3.065, 1.773, 4.27], ["Al", 1.039, 0.603, 5.088], ["Ni", 5.088, 2.941, 5.895], ["Al", 3.063, 1.772, 6.764], ["Ni", 1.038, 0.603, 7.545], ["Al", 5.091, 2.943, 8.376], ["Ni", 3.071, 1.777, 9.33], ["Al", 1.043, 0.606, 9.998], ["Ni", 5.019, 2.901, 10.823], ["Al", 3.081, 1.782, 11.716], ["S", 5.752, 3.324, 12.975], ["Al", 5.261, 3.039, 15.261], ["Ni", 1.234, 0.714, 16.219], ["Al", 3.254, 1.88, 16.756], ["Ni", 5.289, 3.055, 17.727], ["Al", 1.236, 0.715, 18.578], ["Ni", 3.262, 1.884, 19.305], ["Al", 5.285, 3.052, 20.208], ["Ni", 1.233, 0.713, 21.031], ["Al", 3.259, 1.882, 21.832], ["Ni", 5.283, 3.051, 22.686], ["Al", 1.234, 0.713, 23.497], ["Ni", 3.259, 1.882, 24.321], ["Al", 5.283, 3.051, 25.155]], "upper_crystal": {"fills_the_heights_above_A": 25.564, "vectors_A": [[2.025, -3.5074, 0.0], [4.05, 0.0, 0.0], [2.025, -1.1691, 1.6534]], "atoms_A": [["Ni", 3.258, 1.882, 19.364], ["Al", 3.258, 1.882, 21.844]]}}, "run_times": ["r²SCAN relaxation between two leads, in our DFT code, 2 runs (41 atoms): 14 to 104 s each on 16 vCPUs (AMD EPYC, Intel Xeon 6975P-C).", "r²SCAN relaxation of a bicrystal and its third vector, in our DFT code (128 atoms): 14 s on one H100.", "r²SCAN relaxation of a bicrystal and its third vector, in our DFT code (128 atoms): 12 s on 32 vCPUs (AMD EPYC).", "r²SCAN relaxation between two leads, in our DFT code, 2 runs (82 to 160 atoms): 56 to 165 s each on 32 vCPUs (AMD EPYC).", "r²SCAN transmission in our DFT code, 2 runs (122 to 240 atoms): 1,008 to 3,165 s each on 32 vCPUs (AMD EPYC 9755, Intel Xeon).", "PBEsol transmission in our DFT code, 2 runs (122 to 240 atoms): 762 to 1,641 s each on 32 vCPUs (AMD EPYC, AMD EPYC 9755).", "LAK transmission in our DFT code, 2 runs (122 to 240 atoms): 1,115 to 7,941 s each on 32 vCPUs (AMD EPYC 9755, Intel Xeon).", "r²SCAN transmission in our DFT code, 2 runs (61 atoms): 159 to 1,066 s each on 16 vCPUs (Intel Xeon 6975P-C).", "PBEsol transmission in our DFT code, 2 runs (61 atoms): 201 to 708 s each on 16 vCPUs (Intel Xeon, Intel Xeon 6975P-C).", "LAK transmission in our DFT code, 2 runs (61 atoms): 148 to 1,462 s each on 16 vCPUs (AMD EPYC, Intel Xeon 6975P-C).", "r²SCAN relaxation of a bicrystal and its third vector, in our DFT code, 4 runs (32 to 64 atoms): 16 to 179 s each on 16 vCPUs (Intel Xeon, Intel Xeon 6975P-C, Intel Xeon Platinum 8488C)."]}